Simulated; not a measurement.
{"formula": "MoPd2Au", "space_group": "P4/mmm", "property": "Bader charges", "method": {"name": "r²SCAN, with Bader's analysis of the density", "program": "our DFT code", "known_error": "In our tests on over 100 crystals, our DFT code's and VASP's mean charges of an element differed by 0.01 e in the median, and by about 0.3 e at most, in perchlorates, where our DFT code's match a calculation with all the electrons."}, "notes": ["A Bader charge is not an oxidation state: in a salt it's usually smaller, and in an alloy it also counts how the atoms share the space.", "Our own script averages the atoms' charges, and gives any maximum of the density on a bond between two like atoms of a non-metal or metalloid to those atoms.", "Electrons between the atoms, as in an electride, count as an atom's unless the density has a maximum there.", "The values leave out spin–orbit coupling."], "structure": {"cell": {"a": 2.769, "c": 8.123}, "sites": [["Mo", "1a", 0, 0, 0], ["Pd", "2h", 0.5, 0.5, 0.2358], ["Au", "1b", 0, 0, 0.5]], "relaxed_in": "r²SCAN", "starting_structure": "a calculated one from the Open Quantum Materials Database"}, "values": {"mean_charges_e": {"Mo": 0.76, "Pd": -0.3, "Au": -0.16}, "mean_basin_volumes_Å3": {"Mo": 13.7, "Pd": 15.5, "Au": 17.6}}, "ground_state": {"method": "r²SCAN", "program": "our DFT code", "energy_above_hull_meV_per_atom": 0, "magnetic_order": "none"}, "run_times": {"this_property": ["Our DFT code, r²SCAN single point with Bader charges (4 atoms, 3,380 k-points): 25 s on 4 vCPUs (AMD EPYC)."]}}